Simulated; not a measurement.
{"series": "Ions by the loss of Br from CBrIX, in the gas", "what_changes": "the ligand X", "about": "These values are gathered from the members' own records, and the series may have further members that aren't given here. A pair of members is compared in the methods that have both. The methods disagree on it if two put it in opposite orders, each by more than any stated margin, and it's otherwise too close to tell if one is within that margin. Signs are counted likewise. A percentage is null where the mean size is within the margin. Agreement between methods doesn't show that they're right.", "quantities": [{"quantity": "the threshold at 0 K of dissociative attachment, with the electron on what is lost, in eV", "methods_and_checks": ["A threshold is the least energy that an electron has to bring for the parts at rest, with no barrier or resonance calculated, and a negative one means that the step gives out energy. Single points in PySCF, in a triple-zeta basis with diffuse functions (quadruple zeta for CCSD(T)), on ωB97X-D3(BJ) structures, with a shared spin–orbit shift and, unless the value is vertical, zero-point energy. A member may never have been made. Each ion has the lowest form that any start reached. Other isomers weren't searched for, and may lie lower. Thresholds of attachment aren't checked against measurements."], "members": [{"member": "e⁻ + CHBrI → CHI + Br⁻ (X = H)", "note": "The methods disagree on the spin of CHI: the triplet is lower in PBE0-D3(BJ) and r²SCAN-D4, by up to 0.25 eV. The relaxed CHI is taken as the singlet in every method. In the reference determinant of CCSD(T), CHI is a mixture of spins (⟨S²⟩ is 0.48, against 0.00 for a pure singlet), which makes CCSD(T) less sure.", "ωB97M-V": -0.23, "PBE0-D3(BJ)": 0.07, "r²SCAN-D4": 0.03, "B2GP-PLYP-D3(BJ)": -0.13, "CCSD(T)": -0.27}, {"member": "e⁻ + CFBrI → CFI + Br⁻ (X = F)", "ωB97M-V": -1.26, "PBE0-D3(BJ)": -0.97, "r²SCAN-D4": -1.04, "B2GP-PLYP-D3(BJ)": -1.12, "CCSD(T)": -1.3}, {"member": "e⁻ + CClBrI → CClI + Br⁻ (X = Cl)", "ωB97M-V": -0.93, "PBE0-D3(BJ)": -0.68, "r²SCAN-D4": -0.81, "B2GP-PLYP-D3(BJ)": -0.82, "CCSD(T)": -1.0}], "agreement": {"margin": 0.05, "all methods": {"on_each_member's_sign": {"agree": 2, "disagree": 1}, "on_each_pair's_order": {"agree": 3, "disagree": 0}}, "PBE0-D3(BJ) against ωB97M-V": {"on_each_member's_sign": {"agree": 2, "disagree": 1}, "on_each_pair's_order": {"agree": 3, "disagree": 0}, "mean_difference": 0.28, "mean_absolute_difference_as_percent_of_the_mean_size": 34.7, "mean_absolute_difference_in_changes_between_members_as_percent_of_their_mean_size": 4.9}, "r²SCAN-D4 against ωB97M-V": {"on_each_member's_sign": {"agree": 2, "disagree": 0, "too_close_to_tell": 1}, "on_each_pair's_order": {"agree": 3, "disagree": 0}, "mean_difference": 0.2, "mean_absolute_difference_as_percent_of_the_mean_size": 24.8, "mean_absolute_difference_in_changes_between_members_as_percent_of_their_mean_size": 13.6}, "B2GP-PLYP-D3(BJ) against ωB97M-V": {"on_each_member's_sign": {"agree": 3, "disagree": 0}, "on_each_pair's_order": {"agree": 3, "disagree": 0}, "mean_difference": 0.117, "mean_absolute_difference_as_percent_of_the_mean_size": 14.5, "mean_absolute_difference_in_changes_between_members_as_percent_of_their_mean_size": 3.9}, "CCSD(T) against ωB97M-V": {"on_each_member's_sign": {"agree": 3, "disagree": 0}, "on_each_pair's_order": {"agree": 3, "disagree": 0}, "mean_difference": -0.05, "mean_absolute_difference_as_percent_of_the_mean_size": 6.2, "mean_absolute_difference_in_changes_between_members_as_percent_of_their_mean_size": 2.9}}}, {"quantity": "the threshold at 0 K of dissociative ionisation, in eV", "methods_and_checks": ["A threshold is the least energy that an electron has to bring for the parts at rest, with no barrier or resonance calculated, and a negative one means that the step gives out energy. Single points in PySCF, in a triple-zeta basis with diffuse functions (quadruple zeta for CCSD(T)), on ωB97X-D3(BJ) structures, with a shared spin–orbit shift and, unless the value is vertical, zero-point energy. A member may never have been made. Each ion has the lowest form that any start reached. Other isomers weren't searched for, and may lie lower. The check that follows covers only the members that are marked as within it. On 16 measured thresholds of dissociative ionisation (of halomethanes, three hydrides and three carbonyls), ωB97M-V is off by a mean of 0.25 eV (2.1%), which passes the limit of 3% that was set beforehand, as do its trends."], "members": [{"member": "e⁻ + CHBrI → CHI⁺ + Br + 2 e⁻ (X = H)", "ωB97M-V": 11.63, "PBE0-D3(BJ)": 11.8, "r²SCAN-D4": 11.75, "B2GP-PLYP-D3(BJ)": 11.56, "CCSD(T)": 11.51}, {"member": "e⁻ + CFBrI → CFI⁺ + Br + 2 e⁻ (X = F)", "ωB97M-V": 11.29, "PBE0-D3(BJ)": 11.45, "r²SCAN-D4": 11.4, "B2GP-PLYP-D3(BJ)": 11.29, "CCSD(T)": 11.28}, {"member": "e⁻ + CClBrI → CClI⁺ + Br + 2 e⁻ (X = Cl)", "ωB97M-V": 10.9, "PBE0-D3(BJ)": 10.99, "r²SCAN-D4": 10.89, "B2GP-PLYP-D3(BJ)": 10.85, "CCSD(T)": 10.87}], "agreement": {"margin": 0.05, "all methods": {"on_each_member's_sign": {"agree": 3, "disagree": 0}, "on_each_pair's_order": {"agree": 3, "disagree": 0}}, "PBE0-D3(BJ) against ωB97M-V": {"on_each_member's_sign": {"agree": 3, "disagree": 0}, "on_each_pair's_order": {"agree": 3, "disagree": 0}, "mean_difference": 0.14, "mean_absolute_difference_as_percent_of_the_mean_size": 1.2, "mean_absolute_difference_in_changes_between_members_as_percent_of_their_mean_size": 11.0}, "r²SCAN-D4 against ωB97M-V": {"on_each_member's_sign": {"agree": 3, "disagree": 0}, "on_each_pair's_order": {"agree": 3, "disagree": 0}, "mean_difference": 0.0733, "mean_absolute_difference_as_percent_of_the_mean_size": 0.7, "mean_absolute_difference_in_changes_between_members_as_percent_of_their_mean_size": 17.8}, "B2GP-PLYP-D3(BJ) against ωB97M-V": {"on_each_member's_sign": {"agree": 3, "disagree": 0}, "on_each_pair's_order": {"agree": 3, "disagree": 0}, "mean_difference": -0.04, "mean_absolute_difference_as_percent_of_the_mean_size": 0.4, "mean_absolute_difference_in_changes_between_members_as_percent_of_their_mean_size": 9.6}, "CCSD(T) against ωB97M-V": {"on_each_member's_sign": {"agree": 3, "disagree": 0}, "on_each_pair's_order": {"agree": 3, "disagree": 0}, "mean_difference": -0.0533, "mean_absolute_difference_as_percent_of_the_mean_size": 0.5, "mean_absolute_difference_in_changes_between_members_as_percent_of_their_mean_size": 15.1}}}, {"quantity": "the threshold at 0 K of dissociative attachment, with the electron on what remains, in eV", "methods_and_checks": ["A threshold is the least energy that an electron has to bring for the parts at rest, with no barrier or resonance calculated, and a negative one means that the step gives out energy. Single points in PySCF, in a triple-zeta basis with diffuse functions (quadruple zeta for CCSD(T)), on ωB97X-D3(BJ) structures, with a shared spin–orbit shift and, unless the value is vertical, zero-point energy. A member may never have been made. Each ion has the lowest form that any start reached. Other isomers weren't searched for, and may lie lower. Thresholds of attachment aren't checked against measurements."], "members": [{"member": "e⁻ + CHBrI → CHI⁻ + Br (X = H)", "ωB97M-V": 1.3, "PBE0-D3(BJ)": 1.49, "r²SCAN-D4": 1.42, "B2GP-PLYP-D3(BJ)": 1.39, "CCSD(T)": 1.28}, {"member": "e⁻ + CFBrI → CFI⁻ + Br (X = F)", "ωB97M-V": 0.38, "PBE0-D3(BJ)": 0.6, "r²SCAN-D4": 0.53, "B2GP-PLYP-D3(BJ)": 0.48, "CCSD(T)": 0.42}, {"member": "e⁻ + CClBrI → CClI⁻ + Br (X = Cl)", "ωB97M-V": 0.38, "PBE0-D3(BJ)": 0.53, "r²SCAN-D4": 0.4, "B2GP-PLYP-D3(BJ)": 0.45, "CCSD(T)": 0.34}], "agreement": {"margin": 0.05, "all methods": {"on_each_member's_sign": {"agree": 3, "disagree": 0}, "on_each_pair's_order": {"agree": 2, "disagree": 0, "too_close_to_tell": 1}}, "PBE0-D3(BJ) against ωB97M-V": {"on_each_member's_sign": {"agree": 3, "disagree": 0}, "on_each_pair's_order": {"agree": 2, "disagree": 0, "too_close_to_tell": 1}, "mean_difference": 0.187, "mean_absolute_difference_as_percent_of_the_mean_size": 27.2, "mean_absolute_difference_in_changes_between_members_as_percent_of_their_mean_size": 7.6}, "r²SCAN-D4 against ωB97M-V": {"on_each_member's_sign": {"agree": 3, "disagree": 0}, "on_each_pair's_order": {"agree": 2, "disagree": 0, "too_close_to_tell": 1}, "mean_difference": 0.0967, "mean_absolute_difference_as_percent_of_the_mean_size": 14.1, "mean_absolute_difference_in_changes_between_members_as_percent_of_their_mean_size": 14.1}, "B2GP-PLYP-D3(BJ) against ωB97M-V": {"on_each_member's_sign": {"agree": 3, "disagree": 0}, "on_each_pair's_order": {"agree": 2, "disagree": 0, "too_close_to_tell": 1}, "mean_difference": 0.0867, "mean_absolute_difference_as_percent_of_the_mean_size": 12.6, "mean_absolute_difference_in_changes_between_members_as_percent_of_their_mean_size": 3.3}, "CCSD(T) against ωB97M-V": {"on_each_member's_sign": {"agree": 3, "disagree": 0}, "on_each_pair's_order": {"agree": 2, "disagree": 0, "too_close_to_tell": 1}, "mean_difference": -0.00667, "mean_absolute_difference_as_percent_of_the_mean_size": 4.9, "mean_absolute_difference_in_changes_between_members_as_percent_of_their_mean_size": 8.7}}}]}